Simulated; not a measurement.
{"formula": "Th2AmO6", "space_group": "P-3m1", "property": "electric field gradients and quadrupole couplings", "method": {"name": "r²SCAN", "program": "dft", "known_error": "In our tests on 74 crystals, none a known magnet or with a U, 83 quadrupole couplings lay typically 10% from the measured ones, but small ones can be far off, and in four salts with nearly degenerate d orbitals Fe's Mössbauer splittings were mostly 1.6 to 3 times too large."}, "notes": ["The gradients are for atoms at rest. Vzz is the tensor's principal value of largest size. A coupling is the size of eQVzz/h, for the isotope's tabulated quadrupole moment Q (Stone, IAEA, INDC(NDS)-0833, 2021). A site's number counts its element's sites in the structure's order.", "Spin–orbit coupling is left out, which can move the gradients at and beside Th and Am. In our tests it moved some heavy elements' by next to nothing, and Bi's in Bi₂Se₃ by over half.", "We haven't compared a gradient at Th with measurement, so the known error doesn't cover it.", "The gradients are those of the magnetic state, whose order, uneven filling of the orbitals or slight distortion can give a site a gradient or an asymmetry that the structure's symmetry forbids. Where it makes a site's atoms differ, the largest is given. An NQR line leaves out the hyperfine field of that order, which would split it.", "The remaining notes are on the crystal's structure and ground state.", "Nearly all the compounds of Am from which the hull is built are copies of like elements' compounds, so a missing competing phase is likelier than usual.", "A partly filled 5f shell has several states in r²SCAN, and a calculation can end in one that is up to 0.1 eV per atom above the lowest, with another gap and another ranking of the magnetic orders. In our tests against measurement, r²SCAN bound trivalent americium too weakly, by about 0.8 eV for each Am atom, and tetravalent by 0.4. So it can make americium divalent where it really isn't.", "r²SCAN puts the filled 5f levels of americium too high and the empty ones too low, so the real gap may be much wider than r²SCAN's, as it was by 1.5 to 2 eV in our tests of three dioxides.", "r²SCAN can choose the wrong magnetic order, or give one to a crystal that really has none."], "caution": "The crystal's structure or ground state is in some doubt; see the notes after the results.", "structure": {"cell": {"a": 3.939, "c": 9.464}, "sites": [["Th", "2d", "1/3", "2/3", 0.3273], ["Am", "1a", 0, 0, 0], ["O", "2c", 0, 0, 0.2408], ["O", "2d", "1/3", "2/3", 0.0767], ["O", "2d", "1/3", "2/3", 0.5867]], "relaxed_in": "r²SCAN", "starting_structure": "a guess, made by putting other elements into another crystal's structure, with its cell estimated from like compounds, by learned potentials and a fit to DFT's volumes"}, "values": {"sites": {"Th": {"Vzz_1e21_V_per_m2": -2.59, "asymmetry": 0.04, "isotope": "229Th", "quadrupole_coupling_size_MHz": 195, "highest_NQR_line_MHz": 58.4}, "Am": {"Vzz_1e21_V_per_m2": null}, "O1": {"Vzz_1e21_V_per_m2": 2.41, "asymmetry": 0.01, "Vzz_axis": "along c (towards a neighbouring Am)", "isotope": "17O", "quadrupole_coupling_size_MHz": 1.49, "highest_NQR_line_MHz": 0.448}, "O2": {"Vzz_1e21_V_per_m2": -0.35, "asymmetry": 0.68, "Vzz_axis": "towards a neighbouring Th", "isotope": "17O", "quadrupole_coupling_size_MHz": 0.218, "highest_NQR_line_MHz": 0.061}, "O3": {"Vzz_1e21_V_per_m2": 0.008, "asymmetry": 0.19, "Vzz_axis": "at right angles to c", "isotope": "17O", "quadrupole_coupling_size_MHz": 0.0051, "highest_NQR_line_MHz": 0.0015}}}, "ground_state": {"method": "r²SCAN", "program": "dft", "energy_above_hull_meV_per_atom": 28, "magnetic_order": "antiferromagnetic"}, "notes_on_the_results": {"notes": ["In 10²¹ V/m², Vzz comes out as −9.82 (asymmetry 0.06) at Am. That isn't given as a value, since the f shell may be partly filled, and this calculation can't be relied on for which of its orbitals are filled.", "By Löwdin's projections, O1's p orbital along the axis of Vzz holds 1.58 electrons, and the two across it 1.63 each on average; O2's p orbital along the axis of Vzz holds 1.61 electrons, and the two across it 1.62 each on average; O3's p orbital along the axis of Vzz holds 1.63 electrons, and the two across it 1.63 each on average. These counts move charge from anions to cations, so they compare only between sites with like neighbours, and to about 0.03 electron. In our tests an imbalance of under 0.2 electron followed the gradient poorly.", "The remaining notes are on the crystal's structure and ground state.", "The ground state's moments on americium are the spins alone, without the orbital moments that spin–orbit coupling brings. The real moments on americium, and their order, may be quite different, or they may vanish.", "Against the structure on which the magnetic orders were first compared, the lowest one's relaxation strains the crystal by up to 2.1%."]}, "run_times": {"this_property": ["r²SCAN single point with electric field gradients (18 atoms, 144 k-points, spin-polarised): 13 s on 16 vCPUs (AMD EPYC).", "r²SCAN single point (18 atoms, 144 k-points, spin-polarised): 13 s on 16 vCPUs (AMD EPYC).", "Together these used 6.9 vCPU-minutes."]}}